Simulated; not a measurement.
{"formula": "Sc3FeAl3Ge2", "space_group": "P-62m", "property": "orbital make-up of the electronic states", "method": {"name": "r²SCAN, with Löwdin's projections of the states", "program": "our DFT code", "known_error": "In our tests on 61 crystals, our DFT code and VASP agreed within 0.05 eV on a centre and 1 point on a share nine times in ten, but another choice of orbitals often changes a share by 10 to 60% of itself, and typically moves a centre by 0.1 eV, or by 0.3 for an early metal's d and 0.7 for a metal's p."}, "notes": ["Our DFT code projects the states on free atoms' orbitals, made orthogonal by Löwdin's method, and our own script averages over energy, so counts and shares are approximate.", "A shell's centre is the mean energy of the middle 80% of its filled states, over all its element's atoms, and its marks are the means around their 10% and 90% points. Its count includes its share of the bonds, so a formally empty shell has one too.", "Energies are from the Fermi level, and states are counted down to −12 eV, or −17 for Sc 3d, Al 3p, Ge 4s and Ge 4p. A shell may have gaps between its marks, so its centre is a mean and needn't be a level. Weight in a distant band can pull a mark far out, and the centre too.", "Densities of states are of both spins, and are converged to about 5%, except beside narrow peaks and in dips. Those at the Fermi level are averaged over about 0.1 eV, so beside a steep edge they take in its tail.", "The rest of the states lies in shells that aren't named, such as most elements' outer s, or in no orbital, as between the atoms. Most metals' empty p shells aren't projected on, so their neighbours' counts and shares take in part of that weight.", "The d shell of Sc is wide enough to take in part of the neighbours' states, so its weight in the filled states and at the Fermi level can be too high.", "The remaining notes are on the crystal's structure and ground state.", "r²SCAN can give a metal moments that are too large, or that the real one lacks, and can choose the wrong order."], "values": {"filled_shells": {"Sc 3d": {"electrons_per_atom": 1.9, "centre_eV": -2.1, "lower_mark_eV": -6.0, "upper_mark_eV": -0.5}, "Fe 3d": {"electrons_per_atom": 7.0, "centre_eV": -1.67, "lower_mark_eV": -3.0, "upper_mark_eV": -0.5}, "Al 3p": {"electrons_per_atom": 2.3, "centre_eV": -3.56, "lower_mark_eV": -8.5, "upper_mark_eV": -1.0}, "Ge 4s": {"electrons_per_atom": 1.3, "centre_eV": -9.21, "lower_mark_eV": -10.6, "upper_mark_eV": -4.4}, "Ge 4p": {"electrons_per_atom": 3.3, "centre_eV": -3.14, "lower_mark_eV": -6.0, "upper_mark_eV": -1.1}}, "states_at_the_fermi_level_per_eV_per_atom": 0.16, "mean_states_per_eV_per_atom_in_ranges_from_the_fermi_level": {"−1.5 to 0 eV": 0.62, "−0.3 to 0 eV": 0.27, "0 to 0.3 eV": 0.25, "0 to 1.5 eV": 0.55}, "shares_at_the_fermi_level_percent": {"Sc 3d": 50, "Fe 3d": 28, "Al 3p": 9, "Ge 4p": 4, "the rest": 9}, "states_at_the_fermi_level_per_eV_per_atom_of_its_element": {"Sc 3d": 0.24, "Fe 3d": 0.4, "Al 3p": 0.044, "Ge 4s": 0.002, "Ge 4p": 0.029}}, "structure": {"cell": {"a": 6.652, "c": 3.991}, "sites": [["Sc", "3f", 0.408, 0, 0], ["Fe", "1a", 0, 0, 0], ["Al", "3g", 0.7685, 0, 0.5], ["Ge", "2d", "1/3", "2/3", 0.5]], "relaxed_in": "r²SCAN", "starting_structure": "a calculated one from the Open Quantum Materials Database"}, "ground_state": {"method": "r²SCAN", "program": "our DFT code", "energy_above_hull_meV_per_atom": 0, "magnetic_order": "antiferromagnetic"}, "notes_on_the_results": {"notes": ["Within 1.5 eV of the Fermi level the density of states, per eV and atom and averaged over about 0.1 eV, is highest (1.04) at +1.25 eV. Within 1.5 eV of the Fermi level it is lowest (0.14) at −0.05 eV."]}, "run_times": {"this_property": ["Our DFT code, r²SCAN single point with density of states (18 atoms, 180 k-points, 1,296-point k-mesh for the density of states, spin-polarised): 54 s on 16 vCPUs (AMD EPYC)."]}}